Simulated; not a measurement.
{"material": "amorphous Si₀.₉Al₀.₁O₀.₄₃N₁.₀₁ on GaN", "family": "amorphous insulators on GaN and silicon carbide", "design": {"channel": "GaN", "host": "Si", "guest": "Al", "share": 0.1, "nitrogen": 0.7}, "what": "one cell of amorphous Si₀.₉Al₀.₁O₀.₄₃N₁.₀₁", "formula": "Al5N53O22Si47", "method": "Quenched from the melt with the learned potential PET-MAD, which also gave the vibrations, and relaxed with its cell in r²SCAN (our DFT code). The gap with vibrations is from one snapshot, so its difference from the gap at rest is noisy. A gap is at Γ. It passes over one filled level for every 20 anions, and up to as many empty ones that are spread over fewer than ten atoms. The optical permittivity is from r²SCAN in VASP.", "check_against_measurements": {"summary": "Barriers for holes were compared with 18 photoemission values from three groups, mostly of simple oxides on GaN. A change of insulator within one group's values was 0.63 eV off, against 1.03 eV for predicting no change, but among the metal oxides alone it was hardly better than predicting no change. Barriers for electrons failed the same check (1.6 eV off, no better than no change), and oxynitrides, the interface's own dipole and the other properties are unchecked.", "properties": {"barrier for holes": {"bar": "missed, with an error in a change of 0.63 eV, where 0.5 was allowed and predicting no change gives 1.03", "least_change_taken_as_resolved": "0.65 eV"}}, "failed": {"barrier for electrons": "an error in a change of 1.63 eV, against a bar of 0.50 and 1.60 for predicting no change"}}, "known_limit": "Against 12 measured cases on GaN and SiC, ten of this method's conduction edges were within about 0.8 eV, as often high as low. MgO's was about 3 eV too low, and that of an oxide of Al and Ti 1.5 eV too high. So a change in the barrier for electrons between insulators was no better than predicting none.", "caveats": ["By our own rule, a cell is partly crystallised if its cations' strongest Bragg peak is over half a perfect crystal's. Glassy ones have 0.15 to 0.4 of it, and some lie between.", "The hybrid's gaps of these glasses can miss those of real films by about 2 eV either way. Silica's is 9.9 eV against a measured 8.9 (Afanas'ev and Stesmans, 2000), and MgO's barriers on GaN are 2.3 eV for holes and 0.1 for electrons, against a measured 1.2 and 2.8 (Supardan and colleagues, 2019)."], "quench_ps": 13.8, "partly_crystallised": false, "density_g_cm3": 2.593, "optical_permittivity_zz": 3.272, "gap_ev": {"r2scan": 3.44, "hse06": 4.348, "dielectric_dependent_pbe0": 5.592, "dielectric_dependent_pbe0_with_vibrations": 5.242}, "cations": {"Al": {"anions_around": 3.8, "median_bond_angstrom": 1.862}, "Si": {"anions_around": 3.936, "median_bond_angstrom": 1.716}}, "largest_force_left_ev_angstrom": 0.024, "structure_from_learned_potential": {"lattice_angstrom": [[11.811, 0.0, 0.0], [0.0, 11.811, 0.0], [0.0, 0.0, 11.811]], "sites_fractional": [["N", 0.4668, 0.075, 0.1696], ["N", 0.9802, 0.4508, 0.1684], ["Al", 0.8317, 0.86, 0.5398], ["N", 0.662, 0.0392, 0.9384], ["N", 0.9576, 0.4989, 0.7651], ["Si", 0.054, 0.832, 0.1605], ["N", 0.1635, 0.4868, 0.8399], ["O", 0.4268, 0.6625, 0.3342], ["N", 0.7969, 0.2336, 0.0348], ["Si", 0.3917, 0.7829, 0.3894], ["N", 0.5674, 0.2705, 0.0992], ["Si", 0.9433, 0.2611, 0.0083], ["N", 0.1576, 0.9689, 0.5949], ["Si", 0.9269, 0.6561, 0.4476], ["O", 0.7091, 0.8978, 0.7846], ["Al", 0.056, 0.3763, 0.8044], ["N", 0.5551, 0.3643, 0.6445], ["Si", 0.2846, 0.5223, 0.7899], ["Si", 0.6979, 0.3304, 0.0794], ["N", 0.8829, 0.3258, 0.3125], ["Si", 0.6465, 0.4474, 0.5627], ["Al", 0.4049, 0.1743, 0.842], ["Si", 0.8448, 0.7456, 0.069], ["Si", 0.4858, 0.4105, 0.7646], ["O", 0.9748, 0.7875, 0.0552], ["O", 0.8071, 0.992, 0.354], ["Si", 0.0137, 0.319, 0.2311], ["Si", 0.5227, 0.2171, 0.6342], ["N", 0.0167, 0.2081, 0.1292], ["Si", 0.0822, 0.0755, 0.1317], ["Si", 0.2822, 0.3047, 0.6557], ["N", 0.5699, 0.9893, 0.3491], ["N", 0.9945, 0.9661, 0.1913], ["O", 0.7442, 0.4801, 0.6538], ["N", 0.3377, 0.9587, 0.012], ["N", 0.5532, 0.7315, 0.7071], ["O", 0.0352, 0.6071, 0.9639], ["N", 0.4167, 0.435, 0.0659], ["Si", 0.8432, 0.562, 0.7008], ["Si", 0.0558, 0.5825, 0.8285], ["N", 0.3539, 0.1945, 0.9959], ["Si", 0.7529, 0.9239, 0.9156], ["Si", 0.7644, 0.0909, 0.0311], ["N", 0.7322, 0.8066, 0.9947], ["Si", 0.6035, 0.0556, 0.8045], ["Si", 0.3436, 0.0868, 0.0882], ["N", 0.326, 0.6587, 0.8052], ["N", 0.4287, 0.282, 0.2885], ["O", 0.6989, 0.8011, 0.5896], ["N", 0.5865, 0.5849, 0.5076], ["N", 0.2242, 0.0693, 0.18], ["N", 0.4897, 0.3108, 0.8709], ["O", 0.6689, 0.4378, 0.9873], ["Si", 0.4385, 0.9181, 0.9219], ["Si", 0.9933, 0.0489, 0.9031], ["O", 0.5014, 0.7923, 0.4777], ["O", 0.3009, 0.8353, 0.6927], ["N", 0.102, 0.693, 0.7375], ["O", 0.1011, 0.1674, 0.4643], ["O", 0.0881, 0.759, 0.2732], ["N", 0.6218, 0.134, 0.6957], ["Si", 0.966, 0.5085, 0.0341], ["N", 0.3797, 0.2047, 0.6921], ["Si", 0.6979, 0.7636, 0.7329], ["Si", 0.0229, 0.955, 0.6539], ["Si", 0.8639, 0.4628, 0.2556], ["O", 0.9805, 0.1859, 0.8967], ["Si", 0.7156, 0.5416, 0.0776], ["Si", 0.2666, 0.0024, 0.3041], ["N", 0.6007, 0.6268, 0.0655], ["Al", 0.4432, 0.4158, 0.2147], ["N", 0.3401, 0.0944, 0.3866], ["N", 0.466, 0.0197, 0.8322], ["N", 0.822, 0.7997, 0.2039], ["N", 0.6641, 0.1961, 0.2944], ["N", 0.9147, 0.6153, 0.5841], ["N", 0.0595, 0.7188, 0.4825], ["N", 0.8647, 0.5862, 0.332], ["Si", 0.2255, 0.7584, 0.7763], ["N", 0.1441, 0.9529, 0.3715], ["Si", 0.5948, 0.7669, 0.0382], ["Si", 0.4723, 0.6776, 0.8128], ["Si", 0.5305, 0.2016, 0.221], ["Si", 0.784, 0.7111, 0.3118], ["N", 0.1041, 0.024, 0.9927], ["N", 0.9771, 0.3868, 0.9563], ["O", 0.0185, 0.012, 0.7757], ["Si", 0.1662, 0.2791, 0.4241], ["Si", 0.4636, 0.0438, 0.4519], ["N", 0.7869, 0.67, 0.7765], ["Si", 0.0127, 0.7156, 0.6233], ["N", 0.2846, 0.3049, 0.4997], ["N", 0.1309, 0.3345, 0.3074], ["Si", 0.5511, 0.6011, 0.3632], ["N", 0.4954, 0.7852, 0.925], ["N", 0.7394, 0.4362, 0.1782], ["N", 0.6929, 0.3778, 0.4516], ["Si", 0.4934, 0.9439, 0.2288], ["Si", 0.2846, 0.8982, 0.5734], ["O", 0.1519, 0.2982, 0.7053], ["Si", 0.8541, 0.9433, 0.2252], ["N", 0.867, 0.0035, 0.9572], ["N", 0.5007, 0.1779, 0.4947], ["Si", 0.694, 0.0552, 0.2986], ["O", 0.536, 0.4879, 0.2947], ["O", 0.9644, 0.0191, 0.5383], ["Si", 0.2005, 0.915, 0.9932], ["O", 0.5498, 0.8535, 0.139], ["Si", 0.1384, 0.802, 0.3974], ["O", 0.1948, 0.842, 0.8794], ["Si", 0.4482, 0.3053, 0.0077], ["O", 0.65, 0.6819, 0.3072], ["Si", 0.7458, 0.3022, 0.3555], ["N", 0.5055, 0.5392, 0.8372], ["N", 0.3711, 0.8905, 0.2895], ["Si", 0.5764, 0.7184, 0.5649], ["Al", 0.5237, 0.5129, 0.9863], ["N", 0.2711, 0.7943, 0.4663], ["N", 0.8452, 0.7743, 0.4211], ["O", 0.1772, 0.8373, 0.1022], ["Si", 0.3869, 0.2314, 0.4178], ["O", 0.4044, 0.9651, 0.5507], ["N", 0.8429, 0.6008, 0.0578], ["N", 0.9411, 0.8396, 0.6486], ["N", 0.75, 0.0266, 0.1619], ["N", 0.348, 0.4294, 0.7082], ["Si", 0.0935, 0.0332, 0.4797]]}, "structure_after_r2scan": {"lattice_angstrom": [[11.462, -0.008, 0.033], [-0.008, 11.889, -0.151], [0.033, -0.151, 11.98]], "sites_fractional": [["N", 0.4703, 0.0739, 0.1733], ["N", 0.9861, 0.4508, 0.1648], ["Al", 0.8414, 0.8729, 0.5312], ["N", 0.6553, 0.0353, 0.9419], ["N", 0.9617, 0.5009, 0.766], ["Si", 0.0565, 0.8316, 0.1614], ["N", 0.176, 0.4957, 0.8383], ["O", 0.421, 0.6637, 0.3406], ["N", 0.7965, 0.2333, 0.0335], ["Si", 0.3924, 0.787, 0.3931], ["N", 0.5644, 0.2686, 0.1022], ["Si", 0.9476, 0.2601, 0.0059], ["N", 0.1532, 0.9864, 0.5882], ["Si", 0.9241, 0.6549, 0.448], ["O", 0.7064, 0.9011, 0.788], ["Al", 0.0629, 0.3831, 0.8063], ["N", 0.5626, 0.3583, 0.6488], ["Si", 0.3055, 0.5262, 0.7915], ["Si", 0.6954, 0.3314, 0.0779], ["N", 0.8853, 0.331, 0.3067], ["Si", 0.6466, 0.4481, 0.5658], ["Al", 0.4035, 0.1689, 0.8414], ["Si", 0.845, 0.7435, 0.0685], ["Si", 0.4833, 0.3994, 0.7654], ["O", 0.9781, 0.7862, 0.0552], ["O", 0.8115, 0.9939, 0.3499], ["Si", 0.019, 0.3204, 0.2266], ["Si", 0.526, 0.2123, 0.6362], ["N", 0.0208, 0.2087, 0.1256], ["Si", 0.0837, 0.0745, 0.1299], ["Si", 0.2802, 0.3019, 0.6567], ["N", 0.5717, 0.99, 0.3491], ["N", 0.9961, 0.9661, 0.1876], ["O", 0.7379, 0.4896, 0.6611], ["N", 0.3448, 0.9566, 0.0165], ["N", 0.5634, 0.7234, 0.707], ["O", 0.0397, 0.6054, 0.9649], ["N", 0.407, 0.4285, 0.0719], ["Si", 0.8478, 0.5653, 0.7023], ["Si", 0.062, 0.5866, 0.8291], ["N", 0.3538, 0.1867, 0.9963], ["Si", 0.751, 0.9215, 0.9202], ["Si", 0.7614, 0.091, 0.0323], ["N", 0.7317, 0.8043, 0.9945], ["Si", 0.6052, 0.0451, 0.8027], ["Si", 0.3465, 0.0843, 0.0906], ["N", 0.3301, 0.6672, 0.778], ["N", 0.4262, 0.2807, 0.2935], ["O", 0.7044, 0.8072, 0.5906], ["N", 0.5862, 0.5842, 0.5065], ["N", 0.2254, 0.0681, 0.1825], ["N", 0.4852, 0.3082, 0.8741], ["O", 0.6602, 0.4364, 0.9874], ["Si", 0.44, 0.9177, 0.9189], ["Si", 0.9974, 0.0452, 0.9044], ["O", 0.505, 0.7937, 0.4812], ["O", 0.2855, 0.856, 0.6935], ["N", 0.0984, 0.6968, 0.7385], ["O", 0.0787, 0.1705, 0.4579], ["O", 0.0869, 0.7606, 0.2732], ["N", 0.6237, 0.1292, 0.7005], ["Si", 0.9707, 0.507, 0.0326], ["N", 0.38, 0.2027, 0.6942], ["Si", 0.7081, 0.768, 0.7284], ["Si", 0.0224, 0.9571, 0.6534], ["Si", 0.8652, 0.4652, 0.251], ["O", 0.9862, 0.1804, 0.8992], ["Si", 0.711, 0.541, 0.0754], ["Si", 0.2637, 0.002, 0.3053], ["N", 0.5932, 0.6262, 0.0625], ["Al", 0.434, 0.411, 0.2185], ["N", 0.3385, 0.0935, 0.3888], ["N", 0.4617, 0.0132, 0.825], ["N", 0.8206, 0.7994, 0.2028], ["N", 0.6665, 0.1974, 0.2968], ["N", 0.9161, 0.6114, 0.5816], ["N", 0.0606, 0.7176, 0.4809], ["N", 0.8653, 0.5876, 0.3291], ["Si", 0.225, 0.7638, 0.7702], ["N", 0.1351, 0.9543, 0.3702], ["Si", 0.5907, 0.7652, 0.037], ["Si", 0.4739, 0.68, 0.8096], ["Si", 0.5303, 0.2022, 0.2234], ["Si", 0.7843, 0.7126, 0.3097], ["N", 0.1087, 0.0186, 0.9934], ["N", 0.9816, 0.3849, 0.9542], ["O", 0.0228, 0.0066, 0.7776], ["Si", 0.1585, 0.2765, 0.4246], ["Si", 0.4654, 0.0445, 0.4515], ["N", 0.8013, 0.6803, 0.7763], ["Si", 0.0137, 0.7147, 0.6218], ["N", 0.2779, 0.2975, 0.5039], ["N", 0.1373, 0.3313, 0.3067], ["Si", 0.5479, 0.6, 0.3648], ["N", 0.4952, 0.784, 0.9221], ["N", 0.7385, 0.439, 0.1727], ["N", 0.7001, 0.3802, 0.4559], ["Si", 0.4938, 0.9434, 0.2296], ["Si", 0.2818, 0.9103, 0.5728], ["O", 0.1476, 0.297, 0.7086], ["Si", 0.8537, 0.9429, 0.2211], ["N", 0.8671, 0.003, 0.9582], ["N", 0.5034, 0.1778, 0.4967], ["Si", 0.6956, 0.0573, 0.2977], ["O", 0.5293, 0.4875, 0.2948], ["O", 0.9484, 0.0125, 0.5375], ["Si", 0.2059, 0.9094, 0.9971], ["O", 0.5483, 0.8517, 0.1387], ["Si", 0.1348, 0.8047, 0.3973], ["O", 0.2063, 0.8312, 0.8874], ["Si", 0.4437, 0.3011, 0.0101], ["O", 0.647, 0.6796, 0.3055], ["Si", 0.7501, 0.3024, 0.3588], ["N", 0.4759, 0.5353, 0.8438], ["N", 0.3703, 0.8903, 0.2924], ["Si", 0.5809, 0.7184, 0.5646], ["Al", 0.5083, 0.5117, 0.9917], ["N", 0.2687, 0.8055, 0.4686], ["N", 0.844, 0.774, 0.4207], ["O", 0.184, 0.8359, 0.1059], ["Si", 0.3863, 0.2299, 0.4208], ["O", 0.4088, 0.9701, 0.5523], ["N", 0.8426, 0.5995, 0.0568], ["N", 0.9438, 0.84, 0.6442], ["N", 0.7492, 0.0281, 0.1614], ["N", 0.3493, 0.4244, 0.703], ["Si", 0.0809, 0.037, 0.4752]]}, "run_times": ["r²SCAN and HSE06 on the channel's crystal in our DFT code (4 atoms): 11 s on 16 vCPUs (Intel Xeon).", "melt, quench and vibrations of the glass with PET-MAD, 6 runs (127 atoms): 2,326 to 2,972 s each on 4 vCPUs (AMD EPYC).", "r²SCAN relaxation of the glass in our DFT code, 6 runs (127 atoms): 97 to 188 s each on 16 vCPUs (AMD EPYC, Intel Xeon).", "levels of the glass in our DFT code, once with HSE06 and twice with dielectric-dependent PBE0, 6 runs (127 atoms): 137 to 743 s each on 16 vCPUs (AMD EPYC, Intel Xeon).", "melt and quench of the insulator on the channel with PET-MAD, 10 runs (314 atoms): 1,447 to 2,770 s each on 16 vCPUs (AMD EPYC).", "r²SCAN relaxation of the stack in our DFT code, 10 runs (404 atoms): 305 to 1,534 s each on 16 vCPUs (AMD EPYC, Intel Xeon)."]}